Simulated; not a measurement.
{"formula": "K3(SeO4)F", "space_group": "I4/mcm", "property": "point defect", "of": {"defect": "Ba on K's site", "site": ["K", "4a", 0, 0, 0.25]}, "method": {"name": "r²SCAN supercell at one k-point, searched from several starting structures in PBEsol, corrected for its size, and set against HSE06's band edges", "program": "VASP 6.6.1, with our DFT code for the band edges and the permittivity, and pydefect 0.10.1 for the correction"}, "notes": ["The remaining notes are on the crystal's structure and ground state.", "The gap in r²SCAN is typically 20 to 30% too narrow, by our tests."], "caution": "Some of these results are doubtful; see the notes after them.", "values": {"host_band_gap_eV": 6.21, "stable_charges": [1, 0], "further_charges_may_be_stable": true, "transition_levels": [{"charges": "+1/0", "above_valence_band_eV": null, "below_conduction_band_eV": null}], "formation_energy_with_fermi_level_at_valence_band_top_eV": {"+1": -3.59, "0": null, "-1": 6.62}, "formation_energy_with_fermi_level_in_mid_gap_eV": -0.49, "growth_for_these_energies": {"favours_the_defect": "most", "chemical_potentials_from_elements_at_0_K_eV": {"Ba": -4.3, "K": -1.73}, "in_equilibrium_with": ["solid K₂SeO₄ from the Materials Project", "solid BaF₂ from the Materials Project", "solid BaO from the Materials Project", "solid K₂SeO₃ (structure by analogy)"]}, "unpaired_electrons": {"+1": 0, "0": 1}}, "structure": {"cell": {"a": 7.282, "c": 11.429}, "sites": [["K", "4a", 0, 0, 0.25], ["K", "8h", 0.1875, 0.6875, 0], ["Se", "4b", 0, 0.5, 0.25], ["O", "16l", 0.1286, 0.6286, 0.3356], ["F", "4c", 0, 0, 0]], "relaxed_in": "r²SCAN", "starting_structure": "a calculated one from the Materials Project"}, "ground_state": {"method": "r²SCAN", "program": "our DFT code", "energy_above_hull_meV_per_atom": 0, "magnetic_order": "none"}, "notes_on_the_results": {"notes": ["Charges from +1 to −1 were calculated, in a supercell of 72 atoms whose images lie 10.3 Å apart. There, at one mean-value k-point, away from Γ, VASP relaxed 13 defect structures with PBEsol, and then, with r²SCAN, the best at each charge that the defect held. A relaxation stops, often at its first step in the second functional, once it is predicted to gain under 4 meV more in the first or 8 meV in the second, and that gain is counted. One that runs out of steps may have up to 50 meV left. The size correction (after Kumagai and Oba) uses a static permittivity of 6.5 to 8.8 by axis. Of two sites it is on the one that is lowest at a charge of +1, by 0.21 eV in PBEsol. Its other charges were started only there, and on another site its levels may differ.", "Aligned by the mean electrostatic potential, HSE06's valence-band top lies 0.85 eV below r²SCAN's, and its conduction-band bottom 0.42 eV above r²SCAN's, whose gap is 4.94 eV with the supercell's settings. Unless it is said below, a deep level stays put while those edges move, so its depth changes by that edge's shift.", "It isn't known whether the defect can turn negative.", "At a charge of +1, it has 2 F at 2.65 Å and 8 O at 2.96 Å, where K had 2 F at 2.86 Å and 8 O at 3.02 Å. At a charge of 0 the defect has the localised electron. 29% of its orbital is on one O, with 36% in all on two more O and 23% on one Se nearby. The first O's bond to Se, of 1.66 Å, lengthens by 0.17 Å, its 4 bonds to K, of 2.70 to 3.07 Å, change by between −0.32 and +0.30 Å, and its bond to Ba, of 2.97 Å, shortens by 0.30 Å. The O moves 0.40 Å relative to those neighbours.", "At a charge of −1 it or the atoms near it can rearrange, but the best such structure that was found misses being stable by 0.02 eV where it comes nearest: it has 8 O at 2.46 to 3.22 Å and 2 F at 2.78 Å, where K had 2 F at 2.86 Å and 8 O at 3.02 Å.", "The following capture's numbers are only for information, and aren't settled, since the energy of one of its two charges isn't. At a charge of 0 the defect can capture a hole from the valence-band top, which frees 3.98 eV. The atoms then move, by 4.2 amu^½ Å in mass-weighted distance, and give 2.47 eV to phonons, so the emission peaks at 1.52 eV. Of that relaxation, 0.45 eV is the correction for the cell's size, mostly for the ions' polarisation beyond it. The motion and its forces are only those within the cell. By the forces that set off that motion, the phonons' mean energy is 50 meV, and so the Huang–Rhys factor is 50. That makes the band 0.82 eV wide at half its height in the cold, and 0.96 eV at 300 K. The two states' parabolas cross 0.23 eV up, which is the classical barrier to capture without light. Any error in HSE06's gap passes into these energies.", "At a charge of 0 the electron is loosely trapped. In our tests such ones came out up to 1.1 eV deeper than in HSE06, so that charge's energy and levels aren't settled.", "These numbers aren't settled, and are only for information. With the Fermi level at the valence-band top, the formation energy came out at 0.39 eV at a charge of 0. A localised carrier's energy is from an orbital of the distorted cell without it, and moves with its band edge from r²SCAN to HSE06. Counted from the valence-band top, the runs put the level (+1/0) at 3.98 eV.", "F₂ and O₂ are taken as no richer than at 1000 K and 1 bar, and all else is at 0 K. With the Fermi level less than 3.59 eV above the valence-band top its energy is below zero, so it would form until it had pushed the Fermi level back.", "Only the nearest neighbours are listed, so longer bonds may be left out. HSE06 often makes so wide a gap too narrow, by a few tenths of an eV or, in the widest, by over 2 eV, so levels may lie further from one edge or both than is given, and one just inside the true gap may be missed. The edges' error also passes into the formation energies of charged states, and of those with a shallow or localised carrier."], "on_the_method": {"known_error": "Twenty donors' levels were 0.15 eV from measured ones on average, but the seven deeper than 0.1 eV were 0.4 off and the worst 1.4; formation energies were 0.5 eV off for Schottky and Frenkel pairs, nearly all in halides, and a like calculation of neutral oxygen vacancies was 0.8 eV off."}}, "run_times": {"this_property": ["Our DFT code, r²SCAN single point (18 atoms, 32 k-points): 11 s on 4 vCPUs (Intel Xeon).", "Our DFT code, HSE06 single point (18 atoms, 16 k-points): 21 s on 16 vCPUs (Intel Xeon).", "Our DFT code, r²SCAN single point with band energies (18 atoms, 75 k-points, bands at 4 k-points): 14 s on 4 vCPUs (Intel Xeon).", "Our DFT code, r²SCAN DFPT Γ-point phonons, permittivity and Born charges with their ground state (18 atoms, 32 k-points, further k-points of its own for the field's response): 17 s on 16 vCPUs (AMD EPYC).", "pydefect, finite-size charge corrections, 19 runs: 2 to 4 s each on 4 vCPUs, summing to 46 s.", "Its runs, timed or not, include those on the perfect crystal, and any on an element, but not those behind its hull of competing phases."]}}